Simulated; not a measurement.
{"formula": "SrPtP", "space_group": "P-6m2", "property": "relaxed structure and formation energy", "method": {"name": "r²SCAN", "program": "our DFT code", "known_error": "On compounds other than oxides and halides in our tests, it missed measured formation enthalpies by 0.06 eV per atom and volumes by 1.6% on average. Its competing phases and elements may have used any of our builds. Put on one zero, their energies agreed within 0.13 meV per atom in nine of ten, but about one magnetic run in fifty ended in another state."}, "notes": ["A learned potential took the relaxation's first steps, and DFT finished it. No distortion of lower symmetry was looked for, except any that an order of spins or orbitals brings, so the crystal may be unstable against one.", "The values with spin–orbit coupling rest on a further run, with no atom moved. All the others leave it out. In our tests on six compounds, our DFT code and VASP differed by 0.01 eV per atom on average in the coupling's effect on the formation energy.", "The hull is built from a list of measured and predicted phases of these elements, in the same method. Most of those were relaxed by a learned potential and then loosely by DFT, which in a few left the potential's cell as it was.", "In our tests the cohesive energies of 22 transition metals missed by 0.4 eV per atom on average, and a compound carries its elements' errors in proportion.", "The states at the Fermi level are averaged over about 0.1 eV.", "The formation energy is relative to fcc Sr (ferromagnetic in r²SCAN, unlike the real metal; the moments lower that metal by about 8 meV per Sr atom), fcc Pt and black P (measured enthalpies usually start from red P or else from white P, which lies higher).", "The relaxed crystal is itself among the listed phases, one from the Materials Project."], "values": {"formation_energy_eV_per_atom": -1.245, "energy_above_hull_meV_per_atom": 16, "cohesive_energy_eV_per_atom": 4.87, "band_gap_eV": 0.0, "states_at_fermi_level_per_eV_per_atom": 0.39, "unenhanced_sommerfeld_coefficient_mJ_per_K2_per_mol_of_atoms": 0.91, "density_g_per_cm3": 7.89, "volume_Å3_per_atom": 22.0, "magnetic_order": "none", "formation_energy_with_spin_orbit_eV_per_atom": -1.226, "band_gap_with_spin_orbit_eV": 0.0, "states_at_fermi_level_with_spin_orbit_per_eV_per_atom": 0.44, "dimensions_of_bonding": 3, "is_polar": false, "nearest_neighbours_Å": {"Pt–P": 2.36, "Sr–Pt": 3.28}, "neighbours": {"Sr": "6 Pt at 3.28 Å and 6 P at 3.28 Å [SrP₆ trigonal prism]", "Pt": "3 P at 2.36 Å and 6 Sr at 3.28 Å [PtP₃ trigonal plane]", "P": "3 Pt at 2.36 Å and 6 Sr at 3.28 Å [PPt₃Sr₆ tricapped trigonal prism]"}, "lowest_mixture_of_other_formulas": [{"formula": "Sr4Pt5P5", "space_group": "Cmcm", "share_of_atoms": 0.737, "formation_energy_eV_per_atom": -1.137, "structure_is_by_analogy": true}, {"formula": "Sr5P4", "space_group": "Cmce", "share_of_atoms": 0.158, "formation_energy_eV_per_atom": -1.285, "structure_is_by_analogy": true}, {"formula": "SrPt2", "space_group": "Fd-3m", "share_of_atoms": 0.105, "formation_energy_eV_per_atom": -0.946, "structure_is_from": "the Materials Project"}], "energy_above_that_mixture_meV_per_atom": -106}, "structure": {"cell": {"a": 4.095, "c": 4.544}, "sites": [["Sr", "1a", 0, 0, 0], ["Pt", "1d", "1/3", "2/3", 0.5], ["P", "1f", "2/3", "1/3", 0.5]], "relaxed_in": "r²SCAN", "before_relaxation": {"source": "a calculated one from the Materials Project", "space_group": "P-6m2", "cell": {"a": 4.105, "c": 4.523}, "sites": [["Sr", "1a", 0, 0, 0], ["Pt", "1d", "1/3", "2/3", 0.5], ["P", "1f", "2/3", "1/3", 0.5]]}}, "notes_on_the_results": {"notes": ["Through its 6 P, Sr shares faces with 2 Sr, edges with 6 Sr and 6 Pt, and corners with 12 Sr (Sr–P–Sr 138°) and 6 Pt. Through its 3 P, Pt shares edges with 6 Sr, and corners with 6 Sr and 6 Pt (Pt–P–Pt 120°).", "The crystal lies 16 meV per atom above another structure of this formula, one built by analogy with a form of BaPtP, in space group P2_13. That structure has a formation energy of −1.261 eV per atom and 21.8 Å³ per atom, and is listed with 12 atoms in its primitive cell. On its own mesh of k-points, that structure's gap is zero in r²SCAN.", "No lower state came from starting with parallel spins. The first, coarse run had moments, which died in the relaxation."]}, "run_times": {"relaxation_and_ground_state": ["Our DFT code, r²SCAN single point, 4 runs (3 atoms): from 7 s (648 k-points, light settings) to 10 s (648 k-points, spin-polarised, light settings) on 4 vCPUs (AMD EPYC), summing to 34 s.", "Our DFT code, r²SCAN relaxation, 2 runs (3 atoms, 648 k-points, spin-polarised, 5 steps): 17 to 18 s each on 4 vCPUs (AMD EPYC).", "Our DFT code, r²SCAN relaxation (3 atoms, 3,840 k-points, 5 steps): 11 s on 16 vCPUs (AMD EPYC).", "Our DFT code, r²SCAN single point with band energies (3 atoms, 900 k-points, bands at 258 k-points): 11 s on 4 vCPUs (AMD EPYC).", "Our DFT code, r²SCAN single point with density of states (3 atoms, 2,548 k-points): 17 s on 4 vCPUs (AMD EPYC).", "Our DFT code, r²SCAN+SOC single point with density of states (3 atoms, 2,548 k-points): 16 s on 16 vCPUs (AMD EPYC).", "Together these used 14 vCPU-minutes."]}}